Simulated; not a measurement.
{"formula": "Ba2EuO3Br", "space_group": "P4/nmm", "property": "magnetic ground state among collinear orders", "method": {"name": "r²SCAN", "program": "dft", "known_error": "On compounds whose moments are Eu's in our tests, it told rightly whether a magnet has a net moment or is an antiferromagnet in 40 of 65, gave a net moment to 25 of the 51 antiferromagnets, and gave moments to all 6 that have no magnetic order. Its competing phases and elements may have used any of our builds. Put on one zero, their energies agreed within 0.13 meV per atom in nine of ten, but about one magnetic run in fifty ended in another state."}, "notes": ["The moments are spins alone, and a site's is that within a sphere whose radius is about 0.4 of its atom's shortest bond.", "A label such as O2 counts that element's sites, in the structure's order.", "r²SCAN puts Eu's filled 4f levels too high, which narrows the gap of a compound of divalent Eu or closes it, and its volume can be 5% too small. It also binds trivalent Eu too weakly, by about 0.6 eV for each Eu atom beyond its usual error, in our test against measurement.", "Beside the open 4f shell of trivalent Ce, Eu or Yb, the gap in r²SCAN usually opens at the 4f levels, and was 4 to 8 times too narrow in our tests on five oxides."], "caution": "Some of these results are doubtful; see the notes after them.", "values": {"magnetic_order": "ferromagnetic", "kind_of_order_is_decided_in_this_method": false, "net_moment_μB_per_formula_unit": 6.0, "magnetisation_T": 0.46, "site_moments_μB": {"Eu": 5.89, "O2": -0.07}, "list_of_orders_from_another_structure_or_filling": [{"order": "parallel spins", "energy_meV_per_magnetic_atom": 0}, {"order": "spins opposed in none of the Eu–Eu pairs at 4.47 Å, none at 7.25 Å and all at 9.36 Å", "energy_meV_per_magnetic_atom": 0.0}, {"order": "spins opposed in none of the Eu–Eu pairs at 4.47 Å, all at 7.25 Å and all at 9.36 Å", "energy_meV_per_magnetic_atom": 0.0}, {"order": "spins opposed in half of the Eu–Eu pairs at 4.47 Å, half at 7.25 Å and half at 9.36 Å", "energy_meV_per_magnetic_atom": 2.6}, {"order": "spins opposed in all of the Eu–Eu pairs at 4.47 Å, half at 7.25 Å and all at 9.36 Å", "energy_meV_per_magnetic_atom": 5.0}]}, "structure": {"origin_choice": 2, "cell": {"a": 4.474, "c": 15.335}, "sites": [["Ba", "2c", 0.25, 0.25, 0.0915], ["Ba", "2c", 0.25, 0.25, 0.3431], ["Eu", "2c", 0.25, 0.25, 0.7873], ["O", "2c", 0.25, 0.25, 0.9313], ["O", "4f", 0.75, 0.25, 0.2354], ["Br", "2c", 0.25, 0.25, 0.5751]], "relaxed_in": "r²SCAN", "starting_structure": "a calculated one, made by putting other elements into a structure from the Materials Project or the Crystallography Open Database and relaxing it with the learned potential PET-OMat"}, "ground_state": {"method": "r²SCAN", "program": "dft", "energy_above_hull_meV_per_atom": 15}, "notes_on_the_results": {"notes": ["By their coarse meshes of k-points, the list's energies can be several meV off.", "The runs in the list of orders had another structure, spin state or filling of the orbitals than the ground state, so their energies don't measure the coupling of its spins.", "Its Eu has a moment of about 6 μB, which marks it as trivalent, or nearly so. The real trivalent ion has no moment in its ground state, since its orbital moment, which is left out here, cancels its spin. r²SCAN also puts its one empty majority-spin 4f level at or just above the Fermi level, which closes any real gap or makes it far too narrow.", "The magnetic order is undecided, since the lowest states are too close to rank with confidence. One of them has opposed spins and no net moment, and the values are for another. The pairs that O bridges at over 140° are Eu–O–Eu at 4.47 Å (162°).", "This is the lowest state found from 16 collinear starts. The list's distances and energies, per Eu, are from rougher runs with fewer k-points, on one structure close to the final one. With the two compared states relaxed and with the full k-points, the best other state (spins opposed in none of the pairs at 4.47 Å, all at 7.25 Å and all at 9.36 Å) lies within 0.1 meV per Eu of it. In the rougher runs, an opposed order at +2.6 meV per Eu has a gap in r²SCAN that is 0.24 eV wider than parallel spins'.", "Parallel spins gain 106 meV per Eu on leaving the crystal's symmetry, under which the electrons share a degenerate level's orbitals equally. That comes from filling some of those orbitals rather than others, together with the distortion, and mostly from the filling if the atoms hardly move.", "Spin–orbit coupling, which the search of orders leaves out, splits an f shell's levels by itself, so the real crystal may gain nothing by distorting.", "A distortion to a lower symmetry strains the crystal by up to 0.4%, which is averaged out in the structure that is given."]}}